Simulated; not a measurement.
{"formula": "ZnAs", "space_group": "Pbca", "property": "band gap under pressure", "method": {"name": "r²SCAN, from cells of slightly less and more volume with the shape and atoms relaxed, at 0 K", "program": "dft", "known_error": "In our tests of r²SCAN on nine mostly stiff crystals without moments, the gap's dE/d ln V was on average 1.0 eV from the measured one and its dE/dP 7 meV per GPa, though a soft crystal's error per GPa can be many times that."}, "caution": "Some of these results are doubtful; see the notes after them.", "values": {"gap_slope_with_pressure_meV_per_GPa": 8.8, "gap_slope_with_log_volume_eV": -0.64, "least_direct_gap_slope_with_log_volume_eV": -3.22, "hydrostatic_bulk_modulus_GPa": 72.7}, "structure": {"cell": {"a": 5.676, "b": 7.24, "c": 7.563}, "sites": [["Zn", "8c", 0.0361, 0.1149, 0.1333], ["As", "8c", 0.1367, 0.5738, 0.8991]], "relaxed_in": "r²SCAN", "starting_structure": "a measured one from the Crystallography Open Database"}, "ground_state": {"method": "r²SCAN", "program": "dft", "energy_above_hull_meV_per_atom": 23, "band_gap_eV": 0.62, "magnetic_order": "none"}, "notes_on_the_results": {"notes": ["With 2% less and more volume (steps of 0.02 in ln V), and the shape and atoms relaxed, the pressure changes by +1.52 and −1.39 GPa, which is a bulk modulus of 72.7 GPa. Each 1% of volume changes a by 0.36%, b by 0.28% and c by 0.36%.", "The r²SCAN gap changes by +12 meV when squeezed and by −14 meV when stretched, so dE/d ln V is −0.64 eV and dE/dP is 8.8 meV per GPa.", "The least direct gap changes by +66 meV when squeezed and by −63 meV when stretched, so its dE/d ln V is −3.22 eV and its dE/dP is 44.3 meV per GPa.", "A slope of under 1 eV in the volume is within the method's error, so even its sign is unsure.", "The remaining notes are on the crystal's structure and ground state.", "At its size, the gap in r²SCAN is typically 20 to 40% too narrow, by our tests, and can be under half the real one."]}, "run_times": {"this_property": ["r²SCAN relaxation in a fixed cell, 6 runs (16 atoms, 120 k-points): from 12 s (2 steps) to 23 s (4 steps) on 16 vCPUs (AMD EPYC), summing to 1.8 min.", "r²SCAN single point with band energies, 3 runs (16 atoms, 72 k-points, bands at 52 k-points): 9 to 12 s each on 16 vCPUs (AMD EPYC), summing to 32 s.", "Together these used 37 vCPU-minutes."]}}